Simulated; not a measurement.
{"formula": "C16H24N2NiO14S2", "space_group": "P-1", "property": "relaxed structure and formation energy", "method": {"name": "r²SCAN+rVV10", "program": "dft", "known_error": "On molecular and organic crystals with hydrogen in our tests, none with a Hubbard U, it put 14 formation energies 0.1 eV per atom below their measured enthalpies, and made volumes 5% too small, on average. Its competing phases and elements may have used any of our builds. Put on one zero, their energies agreed within 0.13 meV per atom in nine of ten, but about one magnetic run in fifty ended in another state."}, "notes": ["The hull is built from a list of measured and predicted phases of these elements, in the same method. Most of those were relaxed by a learned potential and then loosely by DFT, which in a few left the potential's cell as it was.", "In our tests the cohesive energies of 22 transition metals missed by 0.4 eV per atom on average, and a compound carries its elements' errors in proportion.", "The formation energy leaves out zero-point energy, which matters with so much hydrogen.", "The cohesive energy is relative to free atoms, and not to free molecules.", "An organic compound can lie far above the hull and still keep, since its bonds change only over high barriers.", "The groups are judged by their atoms' distances, and leave out bonds to metals.", "A label such as H1 counts that element's sites, in the structure's order.", "The formation energy is relative to N₂ molecules, H₂ molecules, ferromagnetic fcc Ni, graphite, O₂ molecules and orthorhombic S₈.", "Our list of phases has no other structure of this formula, so none was compared.", "Without a U, the gap in r²SCAN+rVV10 of a compound with moments on an open d shell can be several times too narrow.", "r²SCAN+rVV10 can choose the wrong magnetic order, or give one to a crystal that really has none."], "caution": "Some of these results are doubtful; see the notes after them.", "values": {"formation_energy_eV_per_atom": -0.506, "energy_above_hull_meV_per_atom": 260, "cohesive_energy_eV_per_atom": 4.57, "band_gap_eV": 1.49, "gap_is_direct": true, "least_direct_gap_eV": 1.49, "density_g_per_cm3": 1.79, "volume_Å3_per_atom": 9.29, "magnetic_order": "ferromagnetic", "kind_of_order_is_decided_in_this_method": false, "net_moment_μB_per_formula_unit": 2.0, "covalent_groups_of_non_metals_per_formula_unit": {"C8H6NO4S": 2, "H2O": 6}, "dimensions_of_bonding": 0, "is_polar": false, "nearest_neighbours_Å": {"H–O": 0.97, "H–C": 1.08, "N–O": 1.24, "C–O": 1.26, "C–C": 1.37, "C–S": 1.73, "Ni–O": 2.02}, "neighbours": {"N": "2 O at 1.24 Å (122° apart) and 1 C at 1.43 Å", "H1, H3, H9, H10, H11 and H12": "1 C at 1.08 to 1.09 Å", "H2 and H6": "1 O at 0.98 Å, facing 1 O at 1.77 to 1.79 Å (O–H···O 162 to 170°)", "H4, H5 and H8": "1 O at 0.99 to 1.00 Å, facing 1 O at 1.65 to 1.72 Å (O–H···O 159 to 175°)", "H7": "1 O at 0.97 Å, facing 1 O at 2.17 Å (O–H···O 149°)", "Ni": "6 O (2 at 2.02, 2 at 2.06 and 2 at 2.08 Å) [NiO₆ octahedron]", "C1, C2, C5 and C6": "1 H at 1.08 Å and 2 C at 1.37 to 1.41 Å (C–C–C 118 to 121°)", "C3": "2 C at 1.39 and 1.40 Å and 1 N at 1.43 Å", "C4": "2 C at 1.41 Å (120° apart) and 1 S at 1.73 Å", "C7": "2 O at 1.26 Å (125° apart) and 1 C at 1.52 Å", "C8": "2 H at 1.09 Å (108° apart), 1 C at 1.52 Å and 1 S at 1.80 Å (C–C–S 109°)", "O1 and O4": "1 N at 1.24 Å", "O2, O3 and O5": "2 H at 0.97 to 1.00 Å (102 to 104° apart) and 1 Ni at 2.02 to 2.08 Å", "O6 and O7": "1 C at 1.26 Å", "S": "2 C at 1.73 and 1.80 Å (103° apart)"}, "lowest_mixture_of_other_formulas": [{"formula": "H2O", "space_group": "R-3", "share_of_atoms": 0.356, "formation_energy_eV_per_atom": -1.067, "structure_is_from": "the Materials Project"}, {"formula": "NH4HCO3", "space_group": "Pccn", "share_of_atoms": 0.339, "formation_energy_eV_per_atom": -0.965, "structure_is_from": "the Materials Project"}, {"formula": "C", "share_of_atoms": 0.229}, {"formula": "NiS2", "space_group": "Pa-3", "share_of_atoms": 0.051, "formation_energy_eV_per_atom": -0.46, "structure_is_from": "the Materials Project"}, {"formula": "CO2", "space_group": "Pa-3", "share_of_atoms": 0.025, "formation_energy_eV_per_atom": -1.384, "structure_is_from": "the Materials Project"}], "energy_above_that_mixture_meV_per_atom": 260}, "structure": {"cell": {"a": 7.232, "b": 7.339, "c": 11.374, "alpha": 98.51, "beta": 98.05, "gamma": 110.3}, "sites": [["N", "2i", 0.1691, 0.7271, 0.3406], ["H", "2i", 0.03, 0.3344, 0.2988], ["H", "2i", 0.0533, 0.2568, 0.8659], ["H", "2i", 0.0951, 0.1331, 0.4437], ["H", "2i", 0.1876, 0.7649, 0.9397], ["H", "2i", 0.1968, 0.3811, 0.9857], ["H", "2i", 0.2623, 0.9471, 0.8794], ["H", "2i", 0.2011, 0.0573, 0.2231], ["H", "2i", 0.337, 0.0273, 0.1354], ["H", "2i", 0.3943, 0.8685, 0.5644], ["H", "2i", 0.3702, 0.5018, 0.2172], ["H", "2i", 0.4315, 0.4799, 0.8612], ["H", "2i", 0.4615, 0.6699, 0.7085], ["Ni", "1a", 0, 0, 0], ["C", "2i", 0.1243, 0.4049, 0.3884], ["C", "2i", 0.1608, 0.2938, 0.4696], ["C", "2i", 0.2104, 0.6121, 0.4242], ["C", "2i", 0.2845, 0.3865, 0.5855], ["C", "2i", 0.331, 0.7079, 0.539], ["C", "2i", 0.368, 0.5952, 0.6195], ["C", "2i", 0.4242, 0.7266, 0.112], ["C", "2i", 0.5008, 0.3939, 0.809], ["O", "2i", 0.0695, 0.6377, 0.2373], ["O", "2i", 0.139, 0.2437, 0.9358], ["O", "2i", 0.1403, 0.8545, 0.8977], ["O", "2i", 0.2323, 0.9103, 0.3728], ["O", "2i", 0.2391, 0.0922, 0.1486], ["O", "2i", 0.2894, 0.6283, 0.0194], ["O", "2i", 0.5031, 0.0868, 0.8556], ["S", "2i", 0.3231, 0.2269, 0.6759]], "relaxed_in": "r²SCAN+rVV10", "before_relaxation": {"source": "a measured one from the Crystallography Open Database", "space_group": "P-1", "cell": {"a": 7.365, "b": 7.368, "c": 11.755, "alpha": 98.33, "beta": 99.61, "gamma": 109.29}, "sites": [["N", "2i", 0.1688, 0.7216, 0.3429], ["H", "2i", 0.0489, 0.342, 0.3167], ["H", "2i", 0.0583, 0.2656, 0.8819], ["H", "2i", 0.1089, 0.157, 0.4508], ["H", "2i", 0.1834, 0.7799, 0.9352], ["H", "2i", 0.1929, 0.3609, 0.9888], ["H", "2i", 0.2425, 0.941, 0.884], ["H", "2i", 0.2433, 0.1371, 0.2187], ["H", "2i", 0.3174, 0.0315, 0.1425], ["H", "2i", 0.3792, 0.8373, 0.5591], ["H", "2i", 0.3961, 0.5151, 0.2133], ["H", "2i", 0.4281, 0.4609, 0.8501], ["H", "2i", 0.4412, 0.651, 0.6932], ["Ni", "1a", 0, 0, 0], ["C", "2i", 0.1274, 0.4028, 0.3922], ["C", "2i", 0.1645, 0.2937, 0.4722], ["C", "2i", 0.2101, 0.6056, 0.427], ["C", "2i", 0.2845, 0.3847, 0.5853], ["C", "2i", 0.3264, 0.7005, 0.538], ["C", "2i", 0.3633, 0.589, 0.6177], ["C", "2i", 0.4284, 0.7293, 0.1152], ["C", "2i", 0.4946, 0.3898, 0.8075], ["O", "2i", 0.0692, 0.6335, 0.2435], ["O", "2i", 0.1281, 0.2485, 0.9422], ["O", "2i", 0.1446, 0.862, 0.903], ["O", "2i", 0.2331, 0.901, 0.373], ["O", "2i", 0.2364, 0.0907, 0.1464], ["O", "2i", 0.2943, 0.6326, 0.0255], ["O", "2i", 0.4994, 0.0861, 0.8543], ["S", "2i", 0.3241, 0.2248, 0.6751]]}}, "measured": ["Measured at 291 K: a = 7.365 Å, b = 7.368 Å, c = 11.755 Å, α = 98.33°, β = 99.61° and γ = 109.29° (Gao et al., Acta Crystallographica E, 2006; COD 2211365). The relaxed volume is 5.5% smaller. In the measured cell, the relaxed fractional coordinates put every atom but H within 0.13 Å of its measured place, and every H within 0.59 Å. A measured place of H is often rough, above all where it was found with X-rays, which hardly see H and put it too near the atom that it is bonded to."], "notes_on_the_results": {"notes": ["DFT reaches this structure both by itself and after a learned potential has taken the relaxation's first steps. No distortion of lower symmetry was looked for, except any that an order of spins or orbitals brings, so the crystal may be unstable against one.", "Its volume ends 5% smaller than in the measured structure from which it began. The calculation leaves out thermal and zero-point expansion.", "The strongest bonds, judged by their lengths, form separate C₈H₆O₄NS and NiO₆H₁₂ groups, and the shortest contact between those is H–O at 1.65 Å. Between atoms other than H it is O–O at 2.62 Å.", "The magnetic order is undecided, since the lowest states are too close to rank with confidence. The spins lie 7.2 Å or more apart and hardly couple, so they would be paramagnetic at all but the lowest temperatures.", "The band gap is direct, at the zone-boundary point k = (0.5, −0.5, 0.5). Both edges of the gap belong to the minority spin. The valence bands are as high at the zone-boundary point k = (0.5, 0, −0.5), to within 0.01 eV. Here k is in the reciprocal axes of the conventional cell."]}, "run_times": {"relaxation_and_ground_state": ["The learned potential PET-OMat, first guess at the structure, which DFT may not use (59 atoms): 38 s on 4 vCPUs (AMD EPYC).", "r²SCAN+rVV10 single point, 19 runs: from 7 s (59 atoms, 18 k-points, light settings) to 61 s (59 atoms, 90 k-points, spin-polarised) on 16 vCPUs, summing to 5.9 min.", "r²SCAN+rVV10 relaxation, 6 runs (spin-polarised): from 18 s (59 atoms, 18 k-points, 2 steps) to 3.8 min (118 atoms, 45 k-points, 2 steps) on 16 vCPUs, summing to 8.9 min.", "r²SCAN+rVV10 single point with band energies, 3 runs (59 atoms, 90 k-points, spin-polarised): from 39 s (bands at 15 k-points) to 1.7 min (bands at 112 k-points) on 16 vCPUs, summing to 3.5 min.", "Together these used 4.9 vCPU-hours."]}}